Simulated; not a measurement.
{"formula": "HfNi2ZnSb2", "space_group": "I-42d", "property": "optical response and colour of a metal", "method": {"name": "r²SCAN", "program": "dft", "known_error": "In our tests on 21 metals, its reflectance near 633 nm missed the measured one by 4 percentage points in the median, but by 19 to 28 in copper, TiN and AuAl₂, and in an earlier test by 38 in VN."}, "notes": ["The spectrum is that of independent particles, without local fields or spin–orbit coupling. The free electrons' damping isn't calculated, but taken as 0.1 eV. The transitions between bands are smeared by 0.1 eV, and their lifetimes, which would smooth peaks and dips, are left out.", "A reflectance is a flat surface's at normal incidence, and the colour is that of its mirror reflection in daylight. They and ε are means over polarisations. The film is free-standing and has that mean ε, and the sunlight is AM1.5G. The sphere is far smaller than the wavelength, and a value for a range is a mean over photon energy."], "caution": "Some of these results are doubtful; see the notes after them.", "structure": {"cell": {"a": 6.002, "c": 12.028}, "sites": [["Hf", "4a", 0, 0, 0], ["Ni", "8d", 0.2465, 0.25, 0.125], ["Zn", "4b", 0, 0, 0.5], ["Sb", "8c", 0, 0, 0.254]], "relaxed_in": "r²SCAN", "starting_structure": "a guess, made by putting other elements into another crystal's structure, and relaxing or resizing it with learned potentials"}, "values": {"unscreened_plasma_energy_of_free_electrons_eV": null, "polarisation_of_plasmon_and_onset": "none, as they are those of the mean ε", "lowest_plasmon_eV": null, "interband_onset_eV": null, "reflectance_percent": {"450 nm": 48, "550 nm": 49, "633 nm": 47, "650 nm": 48}, "permittivity_at_633_nm": {"ε1": 15, "ε2": 18}, "interband_ε2": {"0.5 eV": 3.0, "0.75 eV": 8.1, "1 eV": 10, "1.25 eV": 15, "1.5 eV": 18, "2 eV": 17, "3 eV": 16, "5 eV": 11}, "colour_CIELAB": {"L*": 75, "a*": -2, "b*": 1, "C*": 2}, "sunlight_absorbed_by_an_opaque_piece_percent": 52, "daylight_through_a_10_nm_film_percent": 21, "width_of_hyperbolic_range_eV": 0.0, "absorption_of_a_small_sphere_in_water_um2_per_um3": {"400 to 700 nm": 8.9, "700 to 1350 nm": 2.4}, "mean_interband_ε2_from_800_to_2500_nm": 12}, "ground_state": {"method": "r²SCAN", "program": "dft", "energy_above_hull_meV_per_atom": 9, "magnetic_order": "none"}, "notes_on_the_results": {"notes": ["In this method it is a semimetal, whose few free carriers depend on how the Fermi level is smeared. Their plasma energy comes out about 0.7 eV (0.7 across c and 0.6 along c), which is too rough to count as a value, and the plasmon gets none either.", "Up to 8 eV, the mean ε₂ of the transitions between bands has local peaks of 21 at 2.4 eV and 20 at 3.8 eV. It is already over 1 at 0.3 eV, the lowest energy that is looked at, so no onset is given.", "The absorption of a small sphere of it in water has no strong, clear peak between 0.5 and 5 eV, but rises to 50 μm² per μm³ by 5 eV. The sphere's plasmon needs ε₁ near −3.5 and a small ε₂.", "From 4.13 eV to 4.38 eV, ε₁ is negative for one polarisation and positive for another. But to count as hyperbolic it has to be larger in size than ε₂ in both, and no such range is 0.05 eV wide. Within that stretch it comes nearest at 4.28 eV, where ε is −3.0 + 19i across c and 1.4 + 17i along c."]}, "run_times": {"this_property": ["r²SCAN single point with independent-particle optics (12 atoms, 245 k-points, 199 bands, k·p interpolation between the k-points): 1.7 min on 4 vCPUs (AMD EPYC)."]}}